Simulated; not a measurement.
{"formula": "La2WO6", "space_group": "P2_1/c", "property": "spin–orbit splittings at the band edges", "method": {"name": "r²SCAN with spin–orbit coupling", "program": "dft", "known_error": "In our tests on 11 semiconductors with no atom heavier than tellurium, r²SCAN's split-off energies were typically 5% under the measured ones (in Carrier and Wei, arXiv:cond-mat/0403409), while its gaps are usually too narrow, and its spin splittings have had only one test against measurement (Sakano et al., arXiv:1205.3005)."}, "notes": ["The bands, and so the gap, were made self-consistent with spin–orbit coupling, with no atom moved.", "The crystal has an inversion, which with time reversal keeps every level twofold, so no band's spins are split.", "Coordinates of k are in the reciprocal axes of the conventional cell.", "The remaining notes are on the crystal's structure and ground state.", "In a wide-gap oxide of Ti, V, Nb, Ta, Mo or W, the gap in r²SCAN is typically 0 to 15% below the measured edge of absorption, by our tests."], "structure": {"cell": {"a": 5.6, "b": 6.224, "c": 9.266, "beta": 121.77}, "sites": [["La", "4e", 0.2873, 0.0818, 0.7529], ["W", "2a", 0, 0, 0], ["O", "4e", 0.084, 0.0656, 0.2234], ["O", "4e", 0.216, 0.7386, 0.0808], ["O", "4e", 0.3331, 0.1518, 0.0477]], "relaxed_in": "r²SCAN", "starting_structure": "a calculated one from the Alexandria database"}, "values": {"r²SCAN_gap_without_the_coupling_eV": 3.5, "r²SCAN_gap_with_the_coupling_eV": 3.45, "valence_top_at": "near k = (0, 0.42, 0)", "conduction_bottom_at": "Γ", "valence_spin_splitting_meV": 0, "valence_spin_splitting_coefficient_α_eV_Å": 0, "conduction_spin_splitting_meV": 0, "conduction_spin_splitting_coefficient_α_eV_Å": 0}, "ground_state": {"method": "r²SCAN", "program": "dft", "energy_above_hull_meV_per_atom": 61, "magnetic_order": "none"}, "notes_on_the_results": {"notes": ["Without the coupling, neither edge is a threefold level that lies clear of the other bands, so no split-off energy is given.", "The remaining notes are on the crystal's structure and ground state.", "The crystal lies 61 meV per atom above another structure of this formula, one from the Materials Project in space group P2_12_12_1."]}, "run_times": {"this_property": ["r²SCAN+SOC single point with band energies (18 atoms, 36 k-points, with a search for the band edges over many further k-points): 9 s on 16 vCPUs (AMD EPYC)."]}}